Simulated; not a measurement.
{"formula": "Na2Pb3UTe6", "space_group": "C2/m", "property": "magnetic ground state among collinear orders", "method": {"name": "r²SCAN+rVV10", "program": "dft", "known_error": "On compounds of Ce, Yb and the actinides in our tests, it told rightly whether a magnet has a net moment or is an antiferromagnet in 29 of 41, and gave moments to 30 of 43 that have no magnetic order. Its competing phases and elements may have used any of our builds. Put on one zero, their energies agreed within 0.13 meV per atom in nine of ten, but about one magnetic run in fifty ended in another state."}, "notes": ["The moments are spins alone, and a site's is that within a sphere whose radius is about 0.4 of its atom's shortest bond.", "A label such as Te2 counts that element's sites, in the structure's order.", "The values with spin–orbit coupling rest on a further run, with no atom moved and the spins started along c. All the others leave it out. A small change in an actinide's spin doesn't show that the coupling matters little.", "A partly filled 5f shell has several states in r²SCAN, and a calculation can end in one that is up to 0.1 eV per atom above the lowest, with another gap and another ranking of the magnetic orders.", "The moments on uranium are the spins alone, without the orbital moment, which opposes the spin and is usually as large or larger. The real moments on uranium, and their order, may be quite different, or they may vanish.", "With moments on an open 5f shell, the gap in r²SCAN+rVV10 was typically one to two thirds of HSE06's in our tests, both without spin–orbit coupling, which may narrow them."], "caution": "Some of these results are doubtful; see the notes after them.", "values": {"magnetic_order": "antiferromagnetic", "kind_of_order_is_decided_in_this_method": true, "net_moment_μB_per_formula_unit": 0.0, "site_moments_μB": {"U": [2.2, -2.2], "Te2": [0.04, -0.04]}, "with_spin_orbit": {"sizes_of_spin_moments_μB": {"U": 2.04}}, "without_it_on_the_same_k_points": {"sizes_of_spin_moments_μB": {"U": 2.2}}, "list_of_orders": [{"order": "the ground state's order (spins opposed in all of the U–U pairs at 7.82 Å and all at 7.94 Å)", "energy_meV_per_magnetic_atom": -1.6}, {"order": "spins opposed in half of the U–U pairs at 7.82 Å and all at 7.94 Å", "energy_meV_per_magnetic_atom": -1.2}, {"order": "spins opposed in all of the U–U pairs at 7.82 Å and none at 7.94 Å", "energy_meV_per_magnetic_atom": -0.4}, {"order": "spins opposed in none of the U–U pairs at 7.82 Å and all at 7.94 Å", "energy_meV_per_magnetic_atom": -0.2}, {"order": "parallel spins", "energy_meV_per_magnetic_atom": 0}]}, "structure": {"cell": {"a": 7.847, "b": 13.521, "c": 7.936, "beta": 109.09}, "sites": [["Na", "4g", 0, 0.1672, 0], ["Pb", "2c", 0, 0, 0.5], ["Pb", "4h", 0, 0.3364, 0.5], ["U", "2b", 0, 0.5, 0], ["Te", "4i", 0.261, 0, 0.2479], ["Te", "8j", 0.2388, 0.3409, 0.2373]], "relaxed_in": "r²SCAN+rVV10", "starting_structure": "a calculated one from the Alexandria database"}, "ground_state": {"method": "r²SCAN+rVV10", "program": "dft", "energy_above_hull_meV_per_atom": 13}, "notes_on_the_results": {"notes": ["By their coarse meshes of k-points, the list's energies can be several meV off.", "Spins are opposed in all of the U–U pairs at 7.82 Å and in none at 7.85 Å. With its spins parallel, the net moment is 2.00 μB per formula unit, which counts the spin outside the spheres too. The spins lie 7.8 Å or more apart and hardly couple, so they would be paramagnetic at all but the lowest temperatures.", "This is the lowest state found from seven collinear starts. The list's distances and energies, per U, are from rougher runs with fewer k-points, on the structure relaxed from parallel spins. With the full k-points, and relaxed only where that promised a gain, this state lies 1.7 meV per U below parallel spins. Relaxing this order promised next to no gain, so its structure is the one to which the parallel start relaxed. The list leaves out further states, from −0.1 up.", "The ground state's band edges weren't searched for again with spin–orbit coupling, so its gap with that may be too wide."]}}